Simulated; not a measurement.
{"formula": "LaGaGe2", "space_group": "P-3m1", "property": "optical response and colour of a metal", "method": {"name": "r²SCAN", "program": "dft", "known_error": "In our tests on 21 metals, its reflectance near 633 nm missed the measured one by 4 percentage points in the median, but by 19 to 28 in copper, TiN and AuAl₂, and in an earlier test by 38 in VN."}, "notes": ["The spectrum is that of independent particles, without local fields or spin–orbit coupling. The free electrons' damping isn't calculated, but taken as 0.1 eV. The transitions between bands are smeared by 0.1 eV, and their lifetimes, which would smooth peaks and dips, are left out.", "A reflectance is a flat surface's at normal incidence, and the colour is that of its mirror reflection in daylight. They and ε are means over polarisations. The film is free-standing and has that mean ε, and the sunlight is AM1.5G. The sphere is far smaller than the wavelength, and a value for a range is a mean over photon energy. The dip is the lowest clear local minimum from 390 to 750 nm, and its place is only rough.", "r²SCAN misplaces the f levels of La, so the transitions from or to them are unreliable.", "The lowest plasmon is taken as the first energy at which ε₁ rises through zero with an ε₂ under 2, or under 5 if that zero is sharp. The strongest peak of energy loss can lie far higher. Over 8 eV ε₁ often grazes zero, so the plasmon can be many eV wide, and another zero could have counted. Its energy hasn't been tested against measurement."], "structure": {"cell": {"a": 4.366, "c": 11.252}, "sites": [["La", "2c", 0, 0, 0.1907], ["Ga", "2d", "1/3", "2/3", 0.4103], ["Ge", "2d", "1/3", "2/3", 0.0163], ["Ge", "2d", "1/3", "2/3", 0.6377]], "relaxed_in": "r²SCAN", "starting_structure": "a calculated one, made by putting other elements into a structure from the Materials Project or the Crystallography Open Database and relaxing it with the learned potential PET-OMat"}, "values": {"unscreened_plasma_energy_of_free_electrons_eV": 3.68, "least_unscreened_plasma_energy_over_polarisations_eV": 1.89, "polarisation_of_plasmon_and_onset": "across c", "lowest_plasmon_eV": 14.22, "interband_onset_eV": null, "reflectance_percent": {"450 nm": 52, "550 nm": 46, "633 nm": 52, "650 nm": 53}, "permittivity_at_633_nm": {"ε1": -0.11, "ε2": 18}, "dip_in_reflectance": {"wavelength_nm": 530, "reflectance_percent": 46}, "interband_ε2": {"0.5 eV": 46, "0.75 eV": 28, "1 eV": 38, "1.25 eV": 37, "1.5 eV": 27, "2 eV": 17, "3 eV": 21, "5 eV": 7.4}, "plasmonic_quality_−ε1/ε2_at_633_nm": 0.01, "colour_CIELAB": {"L*": 75, "a*": 6, "b*": -4, "C*": 7}, "sunlight_absorbed_by_an_opaque_piece_percent": 43, "daylight_through_a_10_nm_film_percent": 27, "width_of_hyperbolic_range_eV": 0.0, "absorption_of_a_small_sphere_in_water_um2_per_um3": {"400 to 700 nm": 12, "700 to 1350 nm": 4.6}, "mean_interband_ε2_from_800_to_2500_nm": 34}, "ground_state": {"method": "r²SCAN", "program": "dft", "energy_above_hull_meV_per_atom": 64, "magnetic_order": "none"}, "notes_on_the_results": {"notes": ["The free electrons' plasma energy is 3.68 eV (4.3 across c and 1.9 along c). The plasmon is given for light polarised across c, where the crystal conducts best. That polarisation's ε₁ first rises through zero at 0.84 eV, but with an ε₂ of 35 that is too damped to count as a plasmon. The lowest zero that is sharp, or has little loss, is the plasmon at 14.22 eV.", "Up to 8 eV, the mean ε₂ of the transitions between bands has local peaks of 40 at 1.1 eV and 22 at 2.8 eV. For light polarised across c, the ε₂ of the transitions between bands is already over 1 at 0.3 eV, the lowest energy that is looked at, so no onset is given. A clear window, in which it stays under 1 just above the plasmon, is looked for only where the plasmon lies under 5 eV.", "At 633 nm, by axis, ε is −1.5 + 19i across c and 2.6 + 17i along c. Depending on the polarisation, it reflects 54% across c and 48% along c, a contrast of 6 points.", "The absorption of a small sphere of it in water has no strong, clear peak between 0.5 and 5 eV, but rises to 64 μm² per μm³ by 5 eV. The sphere's plasmon needs ε₁ near −3.5 and a small ε₂.", "From 2.83 eV to 4.00 eV, ε₁ is negative for one polarisation and positive for another, and that is the widest of several such stretches. But to count as hyperbolic it has to be larger in size than ε₂ in both, and no such range is 0.05 eV wide. Within that stretch it comes nearest at 3.01 eV, where ε is −4.5 + 22i across c and 3.8 + 18i along c."]}, "run_times": {"this_property": ["r²SCAN single point with independent-particle optics (8 atoms, 400 k-points, 131 bands, k·p interpolation between the k-points): 72 s on 4 vCPUs (AMD EPYC)."]}}